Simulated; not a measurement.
{"formula": "Cs2KSbBr6", "space_group": "P2_1/c", "property": "relaxed structure and formation energy", "method": {"name": "r²SCAN+rVV10", "program": "dft"}, "notes": ["A learned potential took the relaxation's first steps, and DFT finished it. No distortion of lower symmetry was looked for, except any that an order of spins or orbitals brings, so the crystal may be unstable against one.", "The values with spin–orbit coupling rest on a further run, with no atom moved. All the others leave it out.", "The hull is built from a list of measured and predicted phases of these elements, in the same method. Most of those were relaxed by a learned potential and then loosely by DFT, which in a few left the potential's cell as it was.", "A label such as Br1 counts that element's sites, in the structure's order.", "The formation energy is relative to bcc Cs, bcc K, rhombohedral Sb and solid Br₂.", "The gap of a halide in r²SCAN+rVV10 is typically 25 to 35% too narrow, by our tests.", "With spin–orbit coupling a gap in r²SCAN+rVV10 is usually too narrow, so it needn't be nearer the real one than the gap without."], "structure": {"cell": {"a": 7.868, "b": 8.434, "c": 14.125, "beta": 124.04}, "sites": [["Cs", "4e", 0.2781, 0.0713, 0.7521], ["K", "2a", 0, 0, 0], ["Sb", "2d", 0.5, 0, 0.5], ["Br", "4e", 0.1981, 0.0052, 0.2647], ["Br", "4e", 0.237, 0.6777, 0.0342], ["Br", "4e", 0.3569, 0.2144, 0.0332]], "relaxed_in": "r²SCAN+rVV10", "before_relaxation": {"source": "a calculated one from the Alexandria database", "space_group": "P2_1/c", "cell": {"a": 8.274, "b": 8.598, "c": 14.454, "beta": 124.67}, "sites": [["Cs", "4e", 0.2689, 0.0621, 0.751], ["K", "2a", 0, 0, 0], ["Sb", "2d", 0.5, 0, 0.5], ["Br", "4e", 0.1893, 0.0176, 0.2688], ["Br", "4e", 0.2622, 0.6862, 0.04], ["Br", "4e", 0.36, 0.2257, 0.0426]]}}, "values": {"formation_energy_eV_per_atom": -1.52, "energy_above_hull_meV_per_atom": 26, "cohesive_energy_eV_per_atom": 2.94, "band_gap_eV": 3.21, "gap_is_direct": false, "least_direct_gap_eV": 3.24, "density_g_per_cm3": 3.87, "volume_Å3_per_atom": 38.83, "magnetic_order": "none", "formation_energy_with_spin_orbit_eV_per_atom": -1.514, "band_gap_with_spin_orbit_eV": 3.03, "least_direct_gap_with_spin_orbit_eV": 3.06, "dimensions_of_bonding": 3, "is_polar": false, "nearest_neighbours_Å": {"Sb–Br": 2.8, "K–Br": 3.14, "Cs–Br": 3.59}, "neighbours": {"Cs": "9 Br at 3.59 to 4.31 Å [1 more Br at 4.92 Å]", "K": "6 Br (2 at 3.14, 2 at 3.15 and 2 at 3.18 Å) [KBr₆ octahedron, angles 86 to 94°]", "Sb": "6 Br (2 at 2.80 and 4 at 2.81 Å) [SbBr₆ octahedron]", "Br1": "1 Sb at 2.80 Å, 1 K at 3.14 Å and 3 Cs (1 at 3.65, 1 at 3.68 and 1 at 4.31 Å)", "Br2": "1 Sb at 2.81 Å, 1 K at 3.18 Å and 3 Cs (1 at 3.59, 1 at 3.90 and 1 at 3.91 Å)", "Br3": "1 Sb at 2.81 Å, 1 K at 3.15 Å and 3 Cs (1 at 3.67, 1 at 3.85 and 1 at 3.92 Å)"}, "lowest_mixture_of_other_formulas": [{"formula": "Cs3Sb2Br9", "space_group": "P-3m1", "share_of_atoms": 0.467, "formation_energy_eV_per_atom": -1.349, "structure_is_from": "the Materials Project"}, {"formula": "Cs3SbBr6", "space_group": "P4_2/m", "share_of_atoms": 0.333, "formation_energy_eV_per_atom": -1.563, "structure_is_by_analogy": true}, {"formula": "KBr", "space_group": "Fm-3m", "share_of_atoms": 0.2, "formation_energy_eV_per_atom": -1.979, "structure_is_from": "the Materials Project"}], "energy_above_that_mixture_meV_per_atom": 26}, "notes_on_the_results": {"notes": ["Another structure of this formula, one from the Materials Project in space group Fm-3m, lies 19 meV per atom above the crystal.", "No moments survive from a start with parallel spins.", "The band gap is indirect, from the zone-boundary point k = (0, 0.5, 0.5) to the zone-boundary point k = (0.5, 0, −1). The least direct gap lies at the zone-boundary point k = (0.5, 0, −1). Here k is in the reciprocal axes of the conventional cell."], "on_the_method": {"known_error": "On compounds with a large volume per atom in our tests, it missed measured formation enthalpies by 0.06 eV per atom and volumes by 1.7% on average. Its competing phases and elements may have used any of our builds. Put on one zero, their energies agreed within 0.13 meV per atom in nine of ten, but about one magnetic run in fifty ended in another state."}}, "run_times": {"relaxation_and_ground_state": ["The learned potential PET-MAD, first guess at the structure, which DFT may not use (20 atoms): 19 s on 4 vCPUs (AMD EPYC).", "r²SCAN+rVV10 single point (20 atoms, 12 k-points, spin-polarised): 19 s on 16 vCPUs (Intel Xeon).", "r²SCAN+rVV10 single point (20 atoms, 8 k-points): 25 s on 4 vCPUs (Intel Xeon).", "r²SCAN+rVV10 relaxation, 2 runs (20 atoms): 16 s (12 k-points, 6 steps) and 24 s (60 k-points, 2 steps) on 16 vCPUs (Intel Xeon).", "r²SCAN+rVV10 single point with band energies, 2 runs (20 atoms, 12 k-points): 18 s (bands at 32 k-points) and 20 s (bands at 57 k-points) on 16 vCPUs (Intel Xeon).", "r²SCAN+rVV10+SOC single point with band energies, 2 runs (20 atoms, 8 k-points): 20 s (bands at 12 k-points) and 42 s (with a search for the band edges over many further k-points) on 16 vCPUs (Intel Xeon).", "Together these used 45 vCPU-minutes."]}}